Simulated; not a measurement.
{"formula": "Fe4Al3Ge", "space_group": "P4/mmm", "property": "surface energy and work function", "of": {"face": "(1 1 0)", "termination": "Fe4Al3Ge, with Fe4Al3Ge at 2.05 Å beneath it as cut"}, "method": {"name": "r²SCAN on a slab", "program": "dft", "known_error": "In our r²SCAN tests on four faces of Fe and Ni, work functions were 0.25 to 1.0 eV too low, and Fe's mean surface energy matched measurement; other magnets' are untested."}, "notes": ["The slab was started in the crystal's magnetic order, and no other was tried at the face.", "The surface stress is rough: in our test on one face of a metal, it went from 0.8 to 1.9 N/m with the mesh and the thickness.", "The moments are sizes, for each element's outermost atoms, however deep those lie. Each is within a sphere whose radius is about 0.4 of its atom's shortest bond, so a change in that bond at the face changes the value by that alone.", "The cut breaks 25.0 Fe–Al (2.53 to 2.54 Å), 16.7 Fe–Fe (2.85 to 2.97 Å), 12.5 Al–Al (2.85 to 2.97 Å), 8.3 Fe–Ge (2.47 Å) and 2.1 Ge–Ge (2.85 Å) bonds per nm², for the two new faces together.", "The slab is bare and stoichiometric. A learned potential (PET-OMat) chose its cut and starting positions, from which r²SCAN relaxed it. A reconstruction may have been missed, and no other thickness was tried.", "The remaining notes are on the crystal's structure and ground state.", "r²SCAN puts the magnetic metals Cr, Fe and Co too low in energy beside many of their compounds, so one that has been made can seem unstable, most of all where that element is among its competing phases.", "r²SCAN can give a metal moments that are too large, or that the real one lacks, and can choose the wrong order."], "caution": "The crystal's structure or ground state is in some doubt; see the notes after the results.", "values": {"surface_energy_J_per_m2": 1.26, "work_function_eV": 4.54, "tensile_surface_stress_averaged_over_directions_N_per_m": 1.0, "outer_atoms_move_out_from_slab_middle_A": {"Al": 0.16, "Ge": 0.4, "Fe": {"least": -0.11, "greatest": -0.01}}, "moment_within_spheres_of_topmost_atoms_μB": {"Fe": 2.6}, "their_moment_within_spheres_in_the_crystal_μB": {"Fe": {"least": 1.79, "greatest": 2.17}}}, "structure": {"cell": {"a": 2.907, "c": 11.659}, "sites": [["Fe", "2g", 0, 0, 0.1275], ["Fe", "2g", 0, 0, 0.3824], ["Al", "1c", 0.5, 0.5, 0], ["Al", "2h", 0.5, 0.5, 0.2543], ["Ge", "1d", 0.5, 0.5, 0.5]], "relaxed_in": "r²SCAN", "starting_structure": "a calculated one from the Alexandria database", "slab": {"atoms": 96, "thickness_A": 12.3, "surface_cell": {"a": 8.22, "b": 11.66, "gamma": 90.0}}}, "ground_state": {"method": "r²SCAN", "program": "dft", "energy_above_hull_meV_per_atom": 127, "magnetic_order": "antiferromagnetic"}, "notes_on_the_results": {"notes": ["The remaining notes are on the crystal's structure and ground state.", "Another structure of this formula, one from our own calculations in space group I4/mmm, lies 21 meV per atom below the crystal.", "In its magnetic order, a distortion strains the crystal by up to 2.2%, which is averaged out in the structure that is given."]}, "run_times": {"this_property": ["The learned potential PET-OMat, first guess at the structure, which DFT may not use (16 atoms): 10 s on 4 vCPUs (Intel Xeon).", "The learned potential PET-OMat, screening and relaxations of candidate slabs, 4 runs: from 34 s (at most 96 atoms, 1 face) to 2.8 min (at most 96 atoms, 12 faces) on 16 vCPUs (AMD EPYC), summing to 6.7 min.", "r²SCAN relaxation in a fixed cell, 2 runs (spin-polarised, cell with vacuum): 47 s (32 atoms, 49 k-points, 5 steps) and 8.7 min (96 atoms, 20 k-points, 17 steps) on 16 vCPUs (AMD EPYC).", "r²SCAN single point, 2 runs (spin-polarised): 66 s (32 atoms, 600 k-points) and 3.1 min (96 atoms, 35 k-points, cell with vacuum) on 16 vCPUs (AMD EPYC).", "r²SCAN single point, 2 runs (spin-polarised): 2.3 min (32 atoms, 100 k-points, cell with vacuum) and 2.4 min (16 atoms, 1,120 k-points) on 4 vCPUs (Intel Xeon 6975P-C).", "r²SCAN relaxation in a fixed cell, 2 runs (32 atoms, 52 k-points, spin-polarised, cell with vacuum): 2.8 min (6 steps) and 3.7 min (7 steps) on 16 vCPUs (AMD EPYC).", "r²SCAN single point, 3 runs (spin-polarised): from 35 s (16 atoms, 1,045 k-points) to 2.0 min (32 atoms, 95 k-points, cell with vacuum) on 16 vCPUs (AMD EPYC), summing to 4.5 min.", "Together these used 8.7 vCPU-hours.", "These runs were for 4 cuts of its faces together."]}}